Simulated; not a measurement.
{"material": "amorphous B₄₆H₂₉C₁₅N₁₀ at 1.851 g/cm³", "nominal_atomic_percent": {"B": 46.0, "C": 15.0, "H": 29.0, "N": 10.0}, "how_its_cells_were_made": "Learned potentials (NEPs) cooled 6 melts of about 126 atoms (starting temperature 3000 to 3700 K) at 7 to 32 K/ps, at the stated density. Of several coolings of each, the amorphous one of lowest energy was annealed by the learned potential PET-MAD. The amorphous ones were 6 from NEP89. VASP, in r²SCAN+rVV10 without spin, then relaxed each glass's atoms at 0 K. Springs hindered gas molecules from forming while it was hot. The density is an input. So fast a quench leaves far more dangling bonds than a real film has, and the composition may really crystallise or unmix.", "cells": 5, "density": {"method": "It's an input.", "g_per_cm3": 1.85}, "pressure": {"method": "The static pressure at that density, in r²SCAN+rVV10 by our DFT code.", "known_error": "It was within 1.5 GPa of VASP's in 19 films. It depends on the quench, and isn't a prediction of a deposited film's stress.", "gpa": 2.0}, "thermal_conductivity": {"method": "Calculated by the harmonic theory of Allen and Feldman, in r²SCAN+rVV10 without spin, by our plane-wave PAW DFT code. That relaxed each cell's atoms again at its volume, to 0.003 eV/Å, and found its force constants by perturbation theory, at 500 eV and the k-point (¼, ¼, ¼). They were interpolated to 4×4×4 wavevectors, with the long-ranged forces of the Born charges. Those forces are left out in cell 2, and the levels there are smeared by 0.05 eV. A mode's diffusivity sums its couplings to the others by the heat flux, and we gave that sum's delta function a Gaussian's standard deviation of 2.1 to 2.2 meV, which is four spacings of the lower half of the modes. The modes have Bose–Einstein statistics, and the structure is frozen at every temperature. Anharmonicity, the long free paths of sound waves, any electrons' heat and a film's interfaces are left out.", "known_error": "It failed its check, and can read far too low. For 17 films of silicon nitride, silicon and carbon at room temperature, it gave a median 0.7 of the measured value, and 0.4 to 1.0 for eight in ten. It told them apart no better than one constant does. Hydrogenated silicon came out at a third of the measured value, and a bulk diamond-like carbon at under a tenth. Three carbon films read 0.8 to 1.5 at room temperature, and 0.4 to 0.9 at 100 K.", "numerical_tests": "In tests on ten networks' cells, more k-points moved the value at 300 K by 1% or less, and the Born charges' forces by up to 3%. Twice the atoms raised silicon's by 11%. VASP's force constants, with our own sum, agreed within about 1% in one cell.", "cautions": ["Some of these results are doubtful; see the notes after them."], "at_300_k_w_per_m_k": 1.01, "its_standard_error_over_the_cells": 0.04, "by_cell_at_300_k_w_per_m_k": {"1": 1.01, "2": 0.971, "3": 0.965, "4": 0.957, "5": 1.16}, "thermal_diffusivity_at_300_k_mm2_per_s": 0.481, "by_temperature_w_per_m_k": {"100 K": 0.344, "150 K": 0.55, "200 K": 0.733, "250 K": 0.886, "300 K": 1.01, "400 K": 1.19, "500 K": 1.31, "600 K": 1.39}, "notes_on_the_results": {"cautions": ["In every cell, halving or doubling the Gaussian changes the value at 100 K by 10 to 20%.", "Cell 2: Its response to a field was very uneven, or off by over 10% by the program's estimate, so it was run again without the field."]}}, "minimum_thermal_conductivity": {"method": "Cahill and Pohl's formula, for comparison, with the speeds of sound from Voigt's averages of VASP's r²SCAN+rVV10 elastic constants. For those a learned potential proposed how the ions follow a strain.", "known_error": "For 17 films, the value at 300 K was a median 0.75 of the measured one, and 0.55 to 1.5 for eight in ten. It told them apart no better than one constant does.", "longitudinal_and_transverse_speeds_km_per_s": [9.61, 5.55], "at_300_k_w_per_m_k": 1.8, "at_high_temperature_w_per_m_k": 3.0}, "thermodynamics": {"method": "Our harmonic sums over the same r²SCAN+rVV10 modes of our DFT code, at constant volume.", "known_error": "They weren't checked against measurements. They leave out anharmonicity, expansion, the glass transition and the configurational entropy.", "heat_capacity_j_per_g_k": {"100 K": 0.224, "150 K": 0.44, "200 K": 0.677, "250 K": 0.913, "300 K": 1.14, "400 K": 1.51, "500 K": 1.79, "600 K": 2.0}, "vibrational_entropy_at_300_k_j_per_k_and_mole_of_atoms": 6.43, "zero_point_energy_mev_per_atom": 180.0}, "vibrations": {"method": "Our sums over the same harmonic r²SCAN+rVV10 modes and Allen–Feldman diffusivities of our DFT code, with the cells pooled. A participation ratio is 1 where all atoms share a mode's energy equally.", "known_error": "They weren't checked against measurements. In four cells of various glasses, VASP's wavenumbers agreed within about 5 cm⁻¹ (root mean square). So small a cell describes the lowest band poorly, and overstates a localised mode's participation ratio.", "columns": ["per cent of the modes", "their mean diffusivity in mm²/s", "per cent of the conductivity at 300 K", "their mean participation ratio at Γ", "per cent of the infrared intensity at Γ, by the Born charges of cells 1, 3, 4 and 5"], "by_wavenumber_per_cm": {"0 to 200": [5.0, 1.056, 27.3, 0.28, 0.5], "200 to 400": [12.5, 0.574, 32.7, 0.36, 2.3], "400 to 600": [15.0, 0.429, 21.8, 0.37, 4.5], "600 to 800": [16.1, 0.315, 11.9, 0.35, 7.3], "800 to 1000": [16.5, 0.195, 4.5, 0.27, 11.3], "1000 to 1200": [13.2, 0.122, 1.3, 0.19, 21.5], "1200 to 1400": [8.6, 0.099, 0.4, 0.11, 27.4], "1400 to 1600": [3.2, 0.044, 0.0, 0.05, 9.7], "1600 to 1800": [0.3, 0.019, 0.0, 0.01, 2.7], "1800 to 2000": [0.2, 0.007, 0.0, 0.01, 1.5], "2000 to 2200": [0.3, 0.003, 0.0, 0.01, 1.0], "2200 to 2400": [0.1, 0.027, 0.0, 0.01, 1.4], "2400 to 2600": [1.2, 0.001, 0.0, 0.01, 2.6], "2600 to 2800": [1.3, 0.001, 0.0, 0.01, 1.3], "2800 to 3000": [1.7, 0.001, 0.0, 0.01, 2.2], "3000 to 3200": [3.6, 0.002, 0.0, 0.02, 1.4], "3200 to 3400": [0.6, 0.0, 0.0, 0.01, 0.8], "3400 to 3600": [0.6, 0.0, 0.0, 0.01, 0.6]}}, "dielectric_response": {"method": "Perturbation theory in r²SCAN+rVV10 by our DFT code, on a shifted 2×2×2 mesh, with the ions' part from the harmonic modes at Γ. One soft mode can dominate that part in a cell, so these are medians over cells 1, 3, 4 and 5.", "known_error": "These weren't checked against measurements, and defect levels in a quenched cell's gap can inflate them. In 16 cells the electronic constant was a median 7% above that of a method in VASP, and the static one 11%.", "electronic_dielectric_constant": 5.81, "static_dielectric_constant": 7.82, "mean_born_charges_e": {"B": 0.84, "C": -1.19, "H": -0.05, "N": -2.04}}, "notes_on_the_results": {"remarks": ["One melt gave no relaxation. The relaxation stalled."]}, "run_times": ["r²SCAN+rVV10 relaxation, perturbation theory with a field and Allen–Feldman sums in our DFT code, 5 runs (125 to 127 atoms): 518 to 699 s each on 16 vCPUs (AMD EPYC, Intel Xeon).", "r²SCAN+rVV10 relaxation, perturbation theory and Allen–Feldman sums in our DFT code (125 atoms): 611 s on 16 vCPUs (Intel Xeon)."]}